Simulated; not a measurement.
{"formula": "K6SnI8", "space_group": "Fm-3m", "property": "band gap under pressure", "method": {"name": "r²SCAN+rVV10, from cells of slightly less and more volume with the shape and atoms relaxed, at 0 K", "program": "dft", "known_error": "In our tests of r²SCAN on nine mostly stiff crystals without moments, the gap's dE/d ln V was on average 1.0 eV from the measured one and its dE/dP 7 meV per GPa, though a soft crystal's error per GPa can be many times that."}, "notes": ["The slopes leave out spin–orbit coupling, which can change them.", "The remaining notes are on the crystal's structure and ground state.", "The gap of a halide in r²SCAN+rVV10 is typically 25 to 35% too narrow, by our tests.", "With spin–orbit coupling a gap in r²SCAN+rVV10 is usually too narrow, so it needn't be nearer the real one than the gap without."], "caution": "Some of these results are doubtful; see the notes after them.", "values": {"gap_slope_with_pressure_meV_per_GPa": -53.1, "gap_slope_with_log_volume_eV": 0.63, "least_direct_gap_slope_with_log_volume_eV": 0.25, "hydrostatic_bulk_modulus_GPa": 11.9}, "structure": {"cell": {"a": 13.922}, "sites": [["K", "24d", 0, 0.25, 0.25], ["Sn", "4a", 0, 0, 0], ["I", "8c", 0.25, 0.25, 0.25], ["I", "24e", 0.2308, 0, 0]], "relaxed_in": "r²SCAN+rVV10", "starting_structure": "a guess, made by putting other elements into another crystal's structure, and relaxing or resizing it with learned potentials"}, "ground_state": {"method": "r²SCAN+rVV10", "program": "dft", "energy_above_hull_meV_per_atom": 9, "band_gap_eV": 3.22, "band_gap_with_spin_orbit_eV": 3.09, "magnetic_order": "none"}, "notes_on_the_results": {"notes": ["With 2% less and more volume (steps of 0.02 in ln V), and the shape and atoms relaxed, the pressure changes by +0.25 and −0.23 GPa, which is a bulk modulus of 11.9 GPa.", "The r²SCAN+rVV10 gap changes by −13 meV when squeezed and by +12 meV when stretched, so dE/d ln V is 0.63 eV and dE/dP is −53.1 meV per GPa.", "The least direct gap changes by −5 meV when squeezed and by +5 meV when stretched, so its dE/d ln V is 0.25 eV and its dE/dP is −21.0 meV per GPa.", "A slope of under 1 eV in the volume is within the method's error, so even its sign is unsure."]}, "run_times": {"this_property": ["r²SCAN+rVV10 relaxation in a fixed cell, 3 runs (15 atoms, 4×4×4 k-mesh): from 7 s (1 step) to 16 s (2 steps) on 16 vCPUs (Intel Xeon), summing to 39 s.", "r²SCAN+rVV10 single point with band energies, 3 runs (15 atoms, 16 k-points, bands at 16 k-points): 4 to 8 s each on 16 vCPUs, summing to 20 s.", "Together these used 16 vCPU-minutes."]}}